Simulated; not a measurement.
{"formula": "SrNi12B6", "space_group": "R-3m", "property": "shifts of the vibrations at Γ with pressure", "method": {"name": "harmonic modes at Γ, from force constants by perturbation theory in r²SCAN, in cells with 2% less and more volume, with the shape and atoms relaxed", "program": "The DFT code, with our own scripts for the modes and their slopes", "known_error": "In our only test on a metal, Sb, the slope was nearly twice the measured one, while in 14 insulators without moments, half of 62 measured slopes, all under 10 cm⁻¹ per GPa, were met within 0.4."}, "notes": ["A Grüneisen parameter is −d ln ν/d ln V, and a slope is that times the frequency over the bulk modulus, both at zero pressure and 0 K.", "In our tests, two codes' Grüneisen parameters differed by up to 0.15 for lines above 170 cm⁻¹, and mostly by up to 0.4 for those from 90 to 150, and none under 90 was compared. For a line near 90 cm⁻¹ that pressure softens fast, they were −5.9 and −4.4.", "In our tests on 20 non-magnetic metals in r²SCAN, 1.5 times the k-points along each axis changed the highest line's Grüneisen parameter by 3% or less in 18, and by 10 and 14% in the other two.", "The k-points can move a metal's low modes far: in our tests a denser mesh raised one by half in one metal, and made a large imaginary one real in another."], "caution": "Some of these results are doubtful; see the notes after them.", "structure": {"cell": {"a": 9.517, "c": 7.368}, "sites": [["Sr", "3a", 0, 0, 0], ["Ni", "18g", 0.368, 0, 0.5], ["Ni", "18h", 0.0911, 0.9089, 0.3705], ["B", "18h", 0.1414, 0.8586, 0.626]], "relaxed_in": "r²SCAN", "starting_structure": "a measured one from the Crystallography Open Database"}, "values": {"highest_mode_slope_cm-1_per_GPa": 5.3, "highest_mode_gruneisen_parameter": 1.58, "least_gruneisen_parameter_of_modes_from_50_cm-1": 0.2, "modes": [{"frequency_cm-1": 125, "symmetry": "A2u", "allowed_in": "infrared", "gruneisen_parameter": 1.4, "slope_cm-1_per_GPa": 1.0, "kinetic_energy_and_motion": "Ni 84%, Sr 15%"}, {"frequency_cm-1": 129, "symmetry": "Eu", "allowed_in": "infrared", "gruneisen_parameter": 2.4, "slope_cm-1_per_GPa": 1.6, "kinetic_energy_and_motion": "Sr 84%, Ni 15%"}, {"frequency_cm-1": 134, "symmetry": "Eg", "allowed_in": "Raman", "gruneisen_parameter": 0.2, "slope_cm-1_per_GPa": 0.1, "kinetic_energy_and_motion": "Ni 95%"}, {"frequency_cm-1": 140, "symmetry": "A2u", "allowed_in": "infrared", "gruneisen_parameter": 1.8, "slope_cm-1_per_GPa": 1.3, "kinetic_energy_and_motion": "Sr 67%, Ni 31%"}, {"frequency_cm-1": 163, "symmetry": "A2g", "allowed_in": "neither Raman nor infrared", "gruneisen_parameter": 1.8, "slope_cm-1_per_GPa": 1.5, "kinetic_energy_and_motion": "Ni 100%"}, {"frequency_cm-1": 172, "symmetry": "Eu", "allowed_in": "infrared", "gruneisen_parameter": 2.08, "slope_cm-1_per_GPa": 1.9, "kinetic_energy_and_motion": "Ni 97%"}, {"frequency_cm-1": 179, "symmetry": "A2u", "allowed_in": "infrared", "gruneisen_parameter": 3.15, "slope_cm-1_per_GPa": 3.0, "kinetic_energy_and_motion": "Ni 92%"}, {"frequency_cm-1": 182, "symmetry": "Eg", "allowed_in": "Raman", "gruneisen_parameter": 1.66, "slope_cm-1_per_GPa": 1.6, "kinetic_energy_and_motion": "Ni 98%"}, {"frequency_cm-1": 189, "symmetry": "A1g", "allowed_in": "Raman", "gruneisen_parameter": 3.06, "slope_cm-1_per_GPa": 3.1, "kinetic_energy_and_motion": "Ni 98%"}, {"frequency_cm-1": 201, "symmetry": "A1u", "allowed_in": "neither Raman nor infrared", "gruneisen_parameter": 2.17, "slope_cm-1_per_GPa": 2.4, "kinetic_energy_and_motion": "Ni 99%"}, {"frequency_cm-1": 206, "symmetry": "Eg", "allowed_in": "Raman", "gruneisen_parameter": 2.07, "slope_cm-1_per_GPa": 2.3, "kinetic_energy_and_motion": "Ni 98%"}, {"frequency_cm-1": 208, "symmetry": "A2g", "allowed_in": "neither Raman nor infrared", "gruneisen_parameter": 0.97, "slope_cm-1_per_GPa": 1.1, "kinetic_energy_and_motion": "Ni 100%"}, {"frequency_cm-1": 213, "symmetry": "Eu", "allowed_in": "infrared", "gruneisen_parameter": 0.37, "slope_cm-1_per_GPa": 0.4, "kinetic_energy_and_motion": "Ni 92%"}, {"frequency_cm-1": 218, "symmetry": "A2g", "allowed_in": "neither Raman nor infrared", "gruneisen_parameter": 2.14, "slope_cm-1_per_GPa": 2.5, "kinetic_energy_and_motion": "Ni 93%"}, {"frequency_cm-1": 227, "symmetry": "Eu", "allowed_in": "infrared", "gruneisen_parameter": 1.56, "slope_cm-1_per_GPa": 1.9, "kinetic_energy_and_motion": "Ni 94%"}, {"frequency_cm-1": 241, "symmetry": "Eg", "allowed_in": "Raman", "gruneisen_parameter": 1.1, "slope_cm-1_per_GPa": 1.4, "kinetic_energy_and_motion": "Ni 92%"}, {"frequency_cm-1": 243, "symmetry": "A1g", "allowed_in": "Raman", "gruneisen_parameter": 0.91, "slope_cm-1_per_GPa": 1.2, "kinetic_energy_and_motion": "Ni 78%, B 22%"}, {"frequency_cm-1": 257, "symmetry": "Eu", "allowed_in": "infrared", "gruneisen_parameter": 1.12, "slope_cm-1_per_GPa": 1.6, "kinetic_energy_and_motion": "Ni 94%"}, {"frequency_cm-1": 263, "symmetry": "A2u", "allowed_in": "infrared", "gruneisen_parameter": 1.65, "slope_cm-1_per_GPa": 2.3, "kinetic_energy_and_motion": "Ni 96%"}, {"frequency_cm-1": 270, "symmetry": "A1g", "allowed_in": "Raman", "gruneisen_parameter": 1.24, "slope_cm-1_per_GPa": 1.8, "kinetic_energy_and_motion": "Ni 98%"}, {"frequency_cm-1": 280, "symmetry": "A1u", "allowed_in": "neither Raman nor infrared", "gruneisen_parameter": 0.86, "slope_cm-1_per_GPa": 1.3, "kinetic_energy_and_motion": "Ni 98%"}, {"frequency_cm-1": 286, "symmetry": "Eg", "allowed_in": "Raman", "gruneisen_parameter": 1.5, "slope_cm-1_per_GPa": 2.3, "kinetic_energy_and_motion": "Ni 95%"}, {"frequency_cm-1": 296, "symmetry": "Eu", "allowed_in": "infrared", "gruneisen_parameter": 1.51, "slope_cm-1_per_GPa": 2.4, "kinetic_energy_and_motion": "Ni 86%"}, {"frequency_cm-1": 298, "symmetry": "Eg", "allowed_in": "Raman", "gruneisen_parameter": 1.56, "slope_cm-1_per_GPa": 2.5, "kinetic_energy_and_motion": "Ni 89%"}, {"frequency_cm-1": 398, "symmetry": "A2u", "allowed_in": "infrared", "gruneisen_parameter": 1.79, "slope_cm-1_per_GPa": 3.9, "kinetic_energy_and_motion": "B 92%; stretches Ni–B"}, {"frequency_cm-1": 400, "symmetry": "Eg", "allowed_in": "Raman", "gruneisen_parameter": 1.62, "slope_cm-1_per_GPa": 3.5, "kinetic_energy_and_motion": "B 74%, Ni 26%; stretches Ni–B"}, {"frequency_cm-1": 407, "symmetry": "A1g", "allowed_in": "Raman", "gruneisen_parameter": 1.93, "slope_cm-1_per_GPa": 4.2, "kinetic_energy_and_motion": "B 78%, Ni 22%; stretches Ni–B"}, {"frequency_cm-1": 411, "symmetry": "Eu", "allowed_in": "infrared", "gruneisen_parameter": 1.72, "slope_cm-1_per_GPa": 3.8, "kinetic_energy_and_motion": "B 72%, Ni 27%; stretches Ni–B"}, {"frequency_cm-1": 540, "symmetry": "A2u", "allowed_in": "infrared", "gruneisen_parameter": 0.87, "slope_cm-1_per_GPa": 2.5, "kinetic_energy_and_motion": "B 93%; stretches Ni–B"}, {"frequency_cm-1": 555, "symmetry": "Eu", "allowed_in": "infrared", "gruneisen_parameter": 1.09, "slope_cm-1_per_GPa": 3.3, "kinetic_energy_and_motion": "B 92%; stretches Ni–B"}, {"frequency_cm-1": 556, "symmetry": "Eg", "allowed_in": "Raman", "gruneisen_parameter": 1.0, "slope_cm-1_per_GPa": 3.0, "kinetic_energy_and_motion": "B 96%; stretches Ni–B"}, {"frequency_cm-1": 559, "symmetry": "A2g", "allowed_in": "neither Raman nor infrared", "gruneisen_parameter": 1.77, "slope_cm-1_per_GPa": 5.3, "kinetic_energy_and_motion": "B 93%; stretches Ni–B"}, {"frequency_cm-1": 590, "symmetry": "Eu", "allowed_in": "infrared", "gruneisen_parameter": 1.5, "slope_cm-1_per_GPa": 4.8, "kinetic_energy_and_motion": "B 96%; stretches Ni–B"}, {"frequency_cm-1": 596, "symmetry": "A1g", "allowed_in": "Raman", "gruneisen_parameter": 0.77, "slope_cm-1_per_GPa": 2.5, "kinetic_energy_and_motion": "B 96%; stretches Ni–B"}, {"frequency_cm-1": 618, "symmetry": "Eg", "allowed_in": "Raman", "gruneisen_parameter": 1.56, "slope_cm-1_per_GPa": 5.2, "kinetic_energy_and_motion": "B 97%; stretches Ni–B"}, {"frequency_cm-1": 620, "symmetry": "A1u", "allowed_in": "neither Raman nor infrared", "gruneisen_parameter": 1.58, "slope_cm-1_per_GPa": 5.3, "kinetic_energy_and_motion": "B 97%; stretches Ni–B"}], "bulk_modulus_GPa": 186, "percent_change_of_axes_for_1_percent_of_volume": {"a": 0.34, "c": 0.32}}, "ground_state": {"method": "r²SCAN", "program": "dft", "energy_above_hull_meV_per_atom": 0, "magnetic_order": "none"}, "notes_on_the_results": {"notes": ["If it's really a metal, free electrons largely hide the infrared lines.", "A separate calculation of its harmonic spectrum, by frozen waves, found no imaginary mode at its own wavevectors."]}, "run_times": {"this_property": ["r²SCAN relaxation in a fixed cell, 5 runs (19 atoms, 8×8×8 k-mesh): from 10 s (2 steps) to 43 s (5 steps) on 16 vCPUs, summing to 98 s.", "r²SCAN DFPT Γ-point phonons with their ground state, 3 runs (19 atoms, 8×8×8 k-mesh): 77 min to 3.0 h each on 16 vCPUs, summing to 5.6 h.", "Together these used 90 vCPU-hours."]}}